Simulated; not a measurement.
{"formula": "Pr2Cu2O5", "space_group": "Pbam", "property": "magnetic ground state among collinear orders", "method": {"name": "r²SCAN", "program": "our DFT code", "known_error": "On insulators without a U in our tests, it told rightly whether a magnet has a net moment or is an antiferromagnet in 124 of 135, missed measured ordered moments by 0.4 μB on average, and gave an order to 9 of 22 that really have none. Its competing phases and elements may have used one too. Put on one zero, their energies agreed within 0.13 meV per atom in nine of ten, but about one magnetic run in fifty ended in another state."}, "notes": ["The moments are spins alone, and a site's is that within a sphere whose radius is about 0.4 of its atom's shortest bond.", "A label such as O3 counts that element's sites, in the structure's order.", "Pr is calculated as trivalent, with its 4f electrons held in the core, so their moment and levels are left out. Its PAW file is pslibrary's, regenerated with an added f projector that was set by agreement with VASP.", "Pr's filled 4f level can really lie above the anions' bands, and narrow the gap greatly."], "caution": "Some of these results are doubtful; see the notes after them.", "structure": {"cell": {"a": 5.634, "b": 10.236, "c": 3.8}, "sites": [["Pr", "4g", 0.1595, 0.147, 0], ["Cu", "4h", 0.1944, 0.4026, 0.5], ["O", "2b", 0, 0, 0.5], ["O", "4g", 0.2215, 0.399, 0], ["O", "4h", 0.0791, 0.7095, 0.5]], "relaxed_in": "r²SCAN", "starting_structure": "a calculated one from the Materials Project"}, "values": {"magnetic_order_without_4f_moments": "antiferromagnetic", "kind_of_order_is_decided_in_this_method": true, "net_moment_without_4f_moments_μB_per_formula_unit": 0.0, "site_moments_without_4f_moments_μB": {"Cu": [0.52, -0.52], "O3": [0.09, -0.09]}, "list_of_orders": [{"order": "the ground state's order (spins opposed in all of the Cu–Cu pairs at 2.96 Å, all at 3.80 Å, all at 3.97 Å and none at 4.20 Å)", "energy_meV_per_magnetic_atom": -95}, {"order": "spins opposed in none of the Cu–Cu pairs at 2.96 Å, all at 3.80 Å, all at 3.97 Å and half at 4.20 Å", "energy_meV_per_magnetic_atom": -88}, {"order": "spins opposed in all of the Cu–Cu pairs at 2.96 Å, all at 3.80 Å, all at 3.97 Å and all at 4.20 Å", "energy_meV_per_magnetic_atom": -82}, {"order": "spins opposed in none of the Cu–Cu pairs at 2.96 Å, all at 3.80 Å, none at 3.97 Å and none at 4.20 Å", "energy_meV_per_magnetic_atom": -50}, {"order": "parallel spins (0.3 μB on Cu)", "energy_meV_per_magnetic_atom": 0}]}, "ground_state": {"method": "r²SCAN", "program": "our DFT code", "energy_above_hull_meV_per_atom": 15}, "notes_on_the_results": {"notes": ["By their coarse meshes of k-points, the list's energies can be several meV off.", "Spins are opposed in all of the Cu–Cu pairs at 2.96 Å and in all at 3.80 Å. The pairs that O bridges at over 140° are Cu–O–Cu at 3.80 Å (171°) and 3.98 Å (180°), all opposed; and Cu–O–Cu at 4.21 Å (160°), all parallel.", "This is the lowest state found from 14 collinear starts. The list's distances and energies, per Cu, are from rougher runs with fewer k-points, on the structure relaxed from parallel spins. With the two compared states relaxed and with the full k-points, this state lies 97 meV per Cu below parallel spins. The list leaves out further states, from −44 up. In the list, the state at 0 is a metal.", "Without a U, the gap in r²SCAN of a compound with moments on an open d shell can be several times too narrow."]}}